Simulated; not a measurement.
{"formula": "Ac3V2N6", "space_group": "I4/mmm", "property": "optical response and colour of a metal", "method": {"name": "r²SCAN", "program": "dft", "known_error": "In our tests on 21 metals, its reflectance near 633 nm missed the measured one by 4 percentage points in the median, but by 19 to 28 in copper, TiN and AuAl₂, and in an earlier test by 38 in VN."}, "notes": ["The spectrum is that of independent particles, without local fields or spin–orbit coupling. The free electrons' damping isn't calculated, but taken as 0.1 eV. The transitions between bands are smeared by 0.1 eV, and their lifetimes, which would smooth peaks and dips, are left out.", "A reflectance is a flat surface's at normal incidence, and the colour is that of its mirror reflection in daylight. They and ε are means over polarisations. The film is free-standing and has that mean ε, and the sunlight is AM1.5G. The sphere is far smaller than the wavelength, and a value for a range is a mean over photon energy.", "The lowest plasmon is taken as the first energy at which ε₁ rises through zero with an ε₂ under 2, or under 5 if that zero is sharp. The strongest peak of energy loss can lie far higher."], "values": {"unscreened_plasma_energy_of_free_electrons_eV": 2.52, "least_unscreened_plasma_energy_over_polarisations_eV": 0.44, "polarisation_of_plasmon_and_onset": "across c", "lowest_plasmon_eV": 0.92, "interband_onset_eV": null, "width_of_clear_window_above_plasmon_eV": 0.24, "reflectance_percent": {"450 nm": 33, "550 nm": 33, "633 nm": 35, "650 nm": 35}, "permittivity_at_633_nm": {"ε1": 9.6, "ε2": 7.9}, "interband_ε2": {"0.5 eV": 1.3, "0.75 eV": 2.9, "1 eV": 2.4, "1.25 eV": 2.2, "1.5 eV": 4.0, "2 eV": 7.9, "3 eV": 10, "5 eV": 5.8}, "colour_CIELAB": {"L*": 66, "a*": -1, "b*": 0, "C*": 1}, "sunlight_absorbed_by_an_opaque_piece_percent": 65, "daylight_through_a_10_nm_film_percent": 45, "width_of_hyperbolic_range_eV": 0.54, "absorption_of_a_small_sphere_in_water_um2_per_um3": {"400 to 700 nm": 11, "700 to 1350 nm": 3.3}, "mean_interband_ε2_from_800_to_2500_nm": 2.6}, "structure": {"cell": {"a": 3.973, "c": 20.852}, "sites": [["Ac", "2a", 0, 0, 0], ["Ac", "4e", 0, 0, 0.1771], ["V", "4e", 0, 0, 0.3964], ["N", "4e", 0, 0, 0.3104], ["N", "8g", 0, 0.5, 0.0883]], "relaxed_in": "r²SCAN", "starting_structure": "a calculated one from the Alexandria database"}, "ground_state": {"method": "r²SCAN", "program": "dft", "energy_above_hull_meV_per_atom": 0, "magnetic_order": "none"}, "notes_on_the_results": {"notes": ["The free electrons' plasma energy is 2.52 eV (3.1 across c and 0.4 along c). The plasmon is given for light polarised across c, where the crystal conducts best. With the transitions between bands, the lowest plasmon lies at 0.92 eV, where that polarisation's ε₁ rises through zero and ε₂, with the free electrons' part, is 2.0. With such a loss a zero counts only if its width is under a fifth of its energy, and this one's width is 0.13 eV, which depends on the assumed damping. By axis, the lowest plasmons are: 0.92 eV across c and none under 8 eV (a zero at 7.23 eV is too damped) along c.", "Up to 8 eV, the mean ε₂ of the transitions between bands has local peaks of 2.9 at 0.8 eV, 10 at 3.0 eV and 7.3 at 6.5 eV. For light polarised across c, the ε₂ of the transitions between bands is already over 1 at 0.3 eV, the lowest energy that is looked at, so no onset is given. But it falls under 1 higher up. Counting only energies below 5 eV, it stays there longest from 0.58 eV, and that stretch ends at 1.15 eV. It stays under 1 from the plasmon up to 1.15 eV, which is a clear window of 0.24 eV.", "At 633 nm, depending on the polarisation, it reflects 37% across c and 30% along c, a contrast of 7 points.", "Between 0.5 and 5 eV, a small sphere of it in water absorbs with its most prominent peak at 0.82 eV, where its cross-section for each volume is 25 μm² per μm³ and ε is −3.4 + 2.4i for the polarisation that absorbs most. By 5 eV that cross-section has risen further, to 35. The sphere's plasmon needs ε₁ near −3.5 and a small ε₂.", "From 0.3 eV, the lowest energy that is looked at, to 0.84 eV the crystal is hyperbolic: ε₁ is negative for one polarisation and positive for another, and in both larger in size than ε₂. The loss matters least at 0.52 eV, where ε is −27 + 7.7i across c and 16 + 1.8i along c. Its upper end is set by the negative ε₁, and just beyond it ε is −2.2 + 2.3i across c."]}, "run_times": {"this_property": ["r²SCAN single point with independent-particle optics (11 atoms, 512 k-points, 97 empty bands, k·p interpolation between the k-points): 70 min on 4 vCPUs (Intel Xeon)."]}}